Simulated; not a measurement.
{"fragment": "BCl2", "formula": "BCl2", "face": "Ir(111)", "about": "Part of a network of reactions for the thermal atomic layer deposition of Ir on itself. The slab was cut from the crystal at rev-vdW-DF2's lattice (a = 3.859 Å), and is 11.1 Å thick, with its lowest 67% of atoms held. In rev-vdW-DF2's tests of this slab with Cl, CO and an adatom, a finer k-mesh than the energies' moved an energy of adsorption by up to 0.02 eV (1.0%), a wider cell (where the site was the same) by 0.05 eV (2.3%), and more held layers by 0.06 eV (2.9%), where the percentages are of those energies' mean size.", "method": "Plane-wave PAW DFT. rev-vdW-DF2 made the structures and vibrations, from starts that learned potentials proposed, and r²SCAN+rVV10, optB88-vdW and RPBE are single points on those structures. optB88-vdW is close kin to rev-vdW-DF2, so their agreement shows little, and RPBE has no dispersion, so it binds large fragments too weakly. A star marks what is adsorbed. Each fragment is alone in its cell on a clean face, where a film that grows is crowded and rough. Energies are electronic, with no zero-point energy unless they say so. The slab is Ir96, with its lowest 64 atoms held, in a cell of 1.03 nm² by 27.5 Å, with a dipole correction. Its k-mesh is 2×2 shifted for structures and 3×3 shifted for energies, which are extrapolated from a Gaussian smearing of 0.2 eV. Each energy had a search for lower electronic states. rev-vdW-DF2's also tested for a magnet, and the other methods have spin only where it found one. Free molecules and solids were relaxed in rev-vdW-DF2 too, in cells and meshes of their own, and each method has one cutoff for them and the slab. Atoms count as bonded within 1.22 times the sum of their covalent radii plus 0.1 Å, and hollows of different stacking aren't told apart. Wavenumbers are with the slab held still, so by the reduced mass the stretch of a bond to one of its atoms is too low, by up to about half where that atom is much the lighter.", "search": "The learned potential PET-MAD relaxed 112 starts, which were made by docking it at random sites. It then tried 64 changes to the lowest. Another learned potential relaxed 144 more starts. DFT relaxed 5 of the proposed structures.", "known_errors": ["Against 9 binding energies of H, O and small molecules on Ru, Rh and Ir, derived from measurements, the mean absolute error was 0.33 eV (29% of the mean size) in rev-vdW-DF2, 0.49 (43%) in r²SCAN+rVV10, 0.33 (29%) in optB88-vdW and 0.29 (25%) in RPBE. In rev-vdW-DF2, all of them were too strong. RPBE's error is mostly that of NH₃ and two alkanes, which it binds too weakly or not at all. In rev-vdW-DF2, 7 differences between them of over 0.2 eV (0.61 on average) were 25% off, and 100% had the right sign. So rev-vdW-DF2 missed our pass mark (0.2 eV and 25%, with differences under 50% off and 85% right in sign). Trends between faces are barely tested. No measured case had a halogen, a precursor or a large ligand, or was on Mo or a compound.", "A random 75 early fragments were searched again, about three times as hard and from another seed. In rev-vdW-DF2 that found a state over 0.1 eV lower (3% of a mean formation energy) in 6 of them, by at most 0.8 eV. The larger ones among them had had about 50 to 65 starts on PET-MAD, where later ones have 112."], "first_starts_that_became_something_else_on_PET-MAD": {"BCl* + Cl*": 11}, "formation_energy_eV": {"reaction": "2 HCl(g) + BH3(g) → BCl2* + 2.5 H2(g)", "rev-vdW-DF2": -3.26, "r²SCAN+rVV10": -3.49, "optB88-vdW": -3.18, "RPBE": -2.19, "range": "1.30 eV, 43% of their mean size (0.31 eV without RPBE)", "signs": "agree"}, "in_rev-vdW-DF2": {"bonded": "B to 2 Ir; Cl to 1 Ir", "bonds_to_the_slab_Å": {"B2–Ir(s)": [2.15, 2.15], "Cl3–Ir(s)": [2.46]}, "own_bonds_Å": {"Cl1–B2": 1.8, "B2–Cl3": 1.93}, "bader_charge_e": -0.01, "bader_charges_e": {"Cl1": -0.64, "B2": 1.12, "Cl3": -0.49}, "work_function_eV": {"clean": 5.75, "with_it": 5.73}, "d_band_centre_of_the_bonded_atoms_when_clean_eV": -2.13, "largest_move_of_a_slab_atom_Å": 0.08, "wavenumbers_cm-1": "64 77 103 139 210 286 310 509 745", "poses_and_their_eV_above_it_on_the_structures_mesh": [["B to 2 Ir; Cl to 1 Ir", 0.0], ["Cl to 1 Ir; B to 2 Ir", 0.0], ["B to 1 Ir; Cl to 1 Ir", 0.17], ["Cl to 1 Ir (×2); B to 3 Ir", 0.22], ["Cl to 1 Ir (×2); B to 3 Ir", 0.28]], "structure_Å": "Cl1 0.00 0.00 3.01; B2 1.08 -0.62 1.72; Cl3 2.62 -1.51 2.46; Ir(s) 0.29 -1.76 0.07; Ir(s) 1.67 0.63 0.07; Ir(s) 3.09 -1.78 0.06"}, "run_times": ["a search for a fragment's poses with the learned potential PET-MAD (99 atoms): 449 s on 16 vCPUs (AMD EPYC).", "relaxations with a learned potential, and not DFT (99 atoms): 14 s on one shared H100.", "rev-vdW-DF2 relaxation of a slab, 6 runs (96 to 99 atoms): 58 to 315 s each on 16 vCPUs (AMD EPYC, Intel Xeon).", "rev-vdW-DF2 single point on a slab, with a search for lower electronic states, 3 runs (96 to 99 atoms): 30 to 937 s each on 16 vCPUs (AMD EPYC).", "r²SCAN+rVV10 single point on a slab, with a search for lower electronic states, 2 runs (96 to 99 atoms): 206 to 225 s each on 16 vCPUs (AMD EPYC).", "optB88-vdW single point on a slab, with a search for lower electronic states, 2 runs (96 to 99 atoms): 52 to 78 s each on 16 vCPUs (AMD EPYC).", "RPBE single point on a slab, with a search for lower electronic states, 2 runs (96 to 99 atoms): 39 to 54 s each on 16 vCPUs (AMD EPYC).", "rev-vdW-DF2 force constants of an adsorbate by finite differences in the DFT code (99 atoms): 580 s on 16 vCPUs (Intel Xeon)."]}